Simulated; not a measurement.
{"formula": "AgNiTe", "space_group": "P4/nmm", "property": "relaxed structure and formation energy", "method": {"name": "r²SCAN", "program": "dft", "known_error": "On compounds other than oxides and halides in our tests, it missed measured formation enthalpies by 0.06 eV per atom and volumes by 1.6% on average. Its competing phases and elements may have used any of our builds. Put on one zero, their energies agreed within 0.13 meV per atom in nine of ten, but about one magnetic run in fifty ended in another state."}, "notes": ["A learned potential took the relaxation's first steps, and DFT finished it. No distortion of lower symmetry was looked for, except any that an order of spins or orbitals brings, so the crystal may be unstable against one.", "The values with spin–orbit coupling rest on a further run, with no atom moved. All the others leave it out.", "The hull is built from a list of measured and predicted phases of these elements, in the same method. Most of those were relaxed by a learned potential and then loosely by DFT, which in a few left the potential's cell as it was.", "In our tests the cohesive energies of 22 transition metals missed by 0.4 eV per atom on average, and a compound carries its elements' errors in proportion.", "The states at the Fermi level are averaged over about 0.1 eV.", "The formation energy is relative to fcc Ag, ferromagnetic fcc Ni and trigonal Te.", "Our list of phases has no other structure of this formula, so none was compared."], "structure": {"origin_choice": 2, "cell": {"a": 4.263, "c": 6.155}, "sites": [["Ag", "2c", 0.25, 0.25, 0.285], ["Ni", "2a", 0.75, 0.25, 0], ["Te", "2c", 0.25, 0.25, 0.7527]], "relaxed_in": "r²SCAN", "before_relaxation": {"source": "a calculated one from the Alexandria database", "space_group": "P4/nmm", "origin_choice": 2, "cell": {"a": 4.294, "c": 6.208}, "sites": [["Ag", "2c", 0.25, 0.25, 0.2871], ["Ni", "2a", 0.75, 0.25, 0], ["Te", "2c", 0.25, 0.25, 0.752]]}}, "values": {"formation_energy_eV_per_atom": -0.019, "energy_above_hull_meV_per_atom": 111, "cohesive_energy_eV_per_atom": 3.28, "band_gap_eV": 0.0, "states_at_fermi_level_per_eV_per_atom": 0.52, "unenhanced_sommerfeld_coefficient_mJ_per_K2_per_mol_of_atoms": 1.23, "density_g_per_cm3": 8.74, "volume_Å3_per_atom": 18.64, "magnetic_order": "none", "formation_energy_with_spin_orbit_eV_per_atom": -0.012, "band_gap_with_spin_orbit_eV": 0.0, "states_at_fermi_level_with_spin_orbit_per_eV_per_atom": 0.54, "dimensions_of_bonding": 3, "is_polar": false, "nearest_neighbours_Å": {"Ni–Te": 2.62, "Ag–Ni": 2.76}, "neighbours": {"Ag": "4 Ni at 2.76 Å and 5 Te (1 at 2.88 and 4 at 3.02 Å) [1 more Te at 3.28 Å]", "Ni": "4 Te at 2.62 Å, 4 Ag at 2.76 Å and 4 Ni at 3.01 Å [NiTe₄ tetrahedron]", "Te": "4 Ni at 2.62 Å and 5 Ag (1 at 2.88 and 4 at 3.02 Å)"}, "lowest_mixture_of_other_formulas": [{"formula": "Ni3Te4", "space_group": "Fd-3m", "share_of_atoms": 0.389, "formation_energy_eV_per_atom": -0.221, "structure_is_by_analogy": true}, {"formula": "Ag", "share_of_atoms": 0.333}, {"formula": "Ni3Te2", "space_group": "R32", "share_of_atoms": 0.278, "formation_energy_eV_per_atom": -0.162, "structure_is_by_analogy": true}], "energy_above_that_mixture_meV_per_atom": 111}, "notes_on_the_results": {"notes": ["Through its 5 Te, Ag shares edges with 8 Ag and 4 Ni, and corners with 4 Ag (Ag–Te–Ag 171°) and 12 Ni. Through its 4 Te, Ni shares edges with 4 Ag and 4 Ni, and corners with 12 Ag and 4 Ni (Ni–Te–Ni 109°).", "The Ni₃Te₂ in the mixture lies 14 meV per atom below a measured form, which is in space group P2_1/m (COD 1533591).", "No lower state came from starting with parallel or opposed spins."]}, "run_times": {"relaxation_and_ground_state": ["The learned potential PET-OMat, first guess at the structure, which DFT may not use (6 atoms): 6 s on 4 vCPUs (AMD EPYC).", "r²SCAN single point, 10 runs: from 8 s (6 atoms, 96 k-points, spin-polarised) to 44 s (12 atoms, 128 k-points, spin-polarised, light settings) on 4 vCPUs (Intel Xeon), summing to 3.8 min.", "r²SCAN single point (12 atoms, 128 k-points, spin-polarised, light settings): 10 s on 16 vCPUs (AMD EPYC).", "r²SCAN relaxation (6 atoms, 384 k-points, 6 steps): 21 s on 4 vCPUs (Intel Xeon).", "r²SCAN single point with band energies (6 atoms, 392 k-points, bands at 193 k-points): 23 s on 4 vCPUs (Intel Xeon).", "r²SCAN single point with density of states (6 atoms, 245 k-points, 1,960-point k-mesh for the density of states): 19 s on 4 vCPUs (Intel Xeon).", "r²SCAN+SOC single point with density of states (6 atoms, 245 k-points, 1,960-point k-mesh for the density of states): 14 s on 16 vCPUs (AMD EPYC).", "Together these used 26 vCPU-minutes."]}}